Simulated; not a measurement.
{"formula": "La7Rh2Ge2", "space_group": "Imm2", "property": "magnetic ground state among collinear orders", "method": {"name": "r²SCAN", "program": "dft", "known_error": "On metals with no moment on V to Ni or in an f shell in our tests, it told rightly whether a magnet has a net moment or is an antiferromagnet in 4 of 7, gave moments to 7 of 18 that have no magnetic order, and made weak magnets' moments several times too large. Its competing phases and elements may have used any of our builds. Put on one zero, their energies agreed within 0.13 meV per atom in nine of ten, but about one magnetic run in fifty ended in another state."}, "notes": ["The moments are spins alone, and a site's is that within a sphere whose radius is about 0.4 of its atom's shortest bond.", "A label such as La2 counts that element's sites, in the structure's order.", "The polarisation is averaged over about 0.1 eV."], "caution": "Some of these results are doubtful; see the notes after them.", "values": {"magnetic_order": "ferromagnetic", "kind_of_order_is_decided_in_this_method": false, "net_moment_μB_per_formula_unit": 1.5, "magnetisation_T": 0.055, "site_moments_μB": {"La2": 0.07, "La3": 0.1, "La4": 0.06, "Rh1": 0.05}, "spin_polarisation_at_fermi_level_percent": 13, "list_of_orders": [{"order": "parallel spins", "energy_meV_per_magnetic_atom": 0}, {"order": "no moments", "energy_meV_per_magnetic_atom": 9.8}]}, "structure": {"cell": {"a": 4.437, "b": 14.533, "c": 9.855}, "sites": [["La", "2a", 0, 0, 0], ["La", "4d", 0, 0.1087, 0.4113], ["La", "4d", 0, 0.3199, 0.6496], ["La", "4d", 0, 0.3708, 0.2309], ["Rh", "2a", 0, 0, 0.6733], ["Rh", "2b", 0, 0.5, 0.7078], ["Ge", "4d", 0, 0.2295, 0.9428]], "relaxed_in": "r²SCAN", "starting_structure": "a calculated one from the Alexandria database"}, "ground_state": {"method": "r²SCAN", "program": "dft", "energy_above_hull_meV_per_atom": 83}, "notes_on_the_results": {"notes": ["By their coarse meshes of k-points, the list's energies can be several meV off.", "The magnetic order is undecided, since a rougher run with opposed spins, which are slight within the atomic spheres, ended near or below parallel spins and wasn't followed up. The values are for the lowest of the other states. DFT often gives a metal weak moments that the real one lacks, so this one's may not be real.", "No state is clearly lower than this one, of those found from seven collinear starts. The list's distances and energies, per magnetic atom, are from rougher runs with fewer k-points, on the structure relaxed from parallel spins. With the two compared states relaxed and with the full k-points, the best other state lies 9.3 meV per magnetic atom higher. One rougher run, whose opposed spins are slight within the atomic spheres, ended 3.1 meV per magnetic atom above parallel spins, and isn't counted among the other states. So parallel spins may lead by less or not at all. The atoms that count as magnetic here are 6/7 of the La."]}}